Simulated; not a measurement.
{"formula": "Cs2BeTiTe4", "space_group": "Fddd", "property": "relaxed structure and formation energy", "method": {"name": "r²SCAN+rVV10", "program": "dft"}, "notes": ["A learned potential took the relaxation's first steps, and DFT finished it. No distortion of lower symmetry was looked for, except any that an order of spins or orbitals brings, so the crystal may be unstable against one.", "The values with spin–orbit coupling rest on a further run, with no atom moved. All the others leave it out.", "The hull is built from a list of measured and predicted phases of these elements, in the same method. Most of those were relaxed by a learned potential and then loosely by DFT, which in a few left the potential's cell as it was.", "In our tests the cohesive energies of 22 transition metals missed by 0.4 eV per atom on average, and a compound carries its elements' errors in proportion.", "The formation energy is relative to bcc Cs, hcp Be, ω-Ti (lower in r²SCAN+rVV10 than its usual form) and trigonal Te.", "Our list of phases has no other structure of this formula, so none was compared.", "The gap in r²SCAN+rVV10 is typically 20 to 30% too narrow, by our tests."], "values": {"formation_energy_eV_per_atom": -0.984, "energy_above_hull_meV_per_atom": 0, "cohesive_energy_eV_per_atom": 3.53, "band_gap_eV": 1.34, "gap_is_direct": true, "least_direct_gap_eV": 1.34, "density_g_per_cm3": 4.49, "volume_Å3_per_atom": 38.51, "magnetic_order": "none", "formation_energy_with_spin_orbit_eV_per_atom": -0.978, "band_gap_with_spin_orbit_eV": 1.32, "least_direct_gap_with_spin_orbit_eV": 1.32, "dimensions_of_bonding": 3, "is_polar": false, "nearest_neighbours_Å": {"Be–Te": 2.5, "Ti–Te": 2.59, "Cs–Te": 3.82}, "neighbours": {"Cs": "8 Te at 3.82 to 4.07 Å", "Be": "4 Te at 2.50 Å and 2 Ti at 3.09 Å [BeTe₄ tetrahedron]", "Ti": "4 Te at 2.59 Å and 2 Be at 3.09 Å [TiTe₄ tetrahedron, angles 103 to 114°]", "Te": "1 Be at 2.50 Å, 1 Ti at 2.59 Å and 4 Cs at 3.82 to 4.07 Å"}, "lowest_mixture_of_other_formulas": [{"formula": "Cs2TiTe3", "space_group": "Cmcm", "share_of_atoms": 0.75, "formation_energy_eV_per_atom": -1.151, "structure_is_by_analogy": true}, {"formula": "BeTe", "space_group": "F-43m", "share_of_atoms": 0.25, "formation_energy_eV_per_atom": -0.461, "structure_is_from": "the Materials Project"}], "energy_above_that_mixture_meV_per_atom": -6}, "structure": {"origin_choice": 2, "cell": {"a": 6.17, "b": 14.896, "c": 26.816}, "sites": [["Cs", "16g", 0.125, 0.125, 0.4464], ["Be", "8a", 0.125, 0.125, 0.125], ["Ti", "8b", 0.125, 0.125, 0.625], ["Te", "32h", 0.1126, 0.2799, 0.3213]], "relaxed_in": "r²SCAN+rVV10", "before_relaxation": {"source": "a calculated one from the Alexandria database", "space_group": "Fddd", "origin_choice": 2, "cell": {"a": 6.159, "b": 15.631, "c": 27.524}, "sites": [["Cs", "16g", 0.125, 0.125, 0.4463], ["Be", "8a", 0.125, 0.125, 0.125], ["Ti", "8b", 0.125, 0.125, 0.625], ["Te", "32h", 0.1108, 0.283, 0.3225]]}}, "notes_on_the_results": {"notes": ["Through its 4 Te, Be shares edges with 2 Ti. Through its 4 Te, Ti shares edges with 2 Be. That count leaves out Cs.", "The relaxed crystal is itself among the listed phases, one from Alexandria.", "No moments survive from a start with parallel spins.", "The band gap is direct, at Γ."], "on_the_method": {"known_error": "On compounds with a large volume per atom in our tests, it missed measured formation enthalpies by 0.06 eV per atom and volumes by 1.7% on average. Its competing phases and elements may have used any of our builds. Put on one zero, their energies agreed within 0.13 meV per atom in nine of ten, but about one magnetic run in fifty ended in another state."}}, "run_times": {"relaxation_and_ground_state": ["The learned potential PET-MAD, first guess at the structure, which DFT may not use (16 atoms): 9 s on 4 vCPUs (AMD EPYC).", "r²SCAN+rVV10 single point, 2 runs (16 atoms): 20 s (15 k-points) and 38 s (20 k-points, spin-polarised) on 4 vCPUs (Intel Xeon).", "r²SCAN+rVV10 relaxation, 2 runs (16 atoms): 12 s (20 k-points, 6 steps) and 15 s (80 k-points, 2 steps) on 16 vCPUs (Intel Xeon).", "r²SCAN+rVV10 single point with band energies (16 atoms, 20 k-points, bands at 30 k-points): 12 s on 16 vCPUs (Intel Xeon).", "r²SCAN+rVV10 single point with band energies (16 atoms, 20 k-points, bands at 4 k-points): 30 s on 4 vCPUs (Intel Xeon).", "r²SCAN+rVV10+SOC single point with band energies (16 atoms, 15 k-points, bands at 7 k-points): 15 s on 16 vCPUs (Intel Xeon).", "Together these used 21 vCPU-minutes."]}}